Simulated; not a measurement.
{"formula": "RbSb2(PO4)(SO4)2", "space_group": "P-1", "property": "band gap", "method": {"name": "HSE06, without phonons or spin–orbit coupling, but for the values that name the coupling", "program": "dft"}, "notes": ["HSE06's band edges were sought on its k-mesh, at points where the ground state's bands lie at or near their edges, and where its own levels pointed to a narrower gap. So a place that symmetry doesn't fix is usually taken from those bands, and is only rough.", "The change that spin–orbit coupling makes to the gap is from HSE06 made self-consistent with it.", "Coordinates of k are in the reciprocal axes of the conventional cell."], "structure": {"cell": {"a": 5.193, "b": 7.995, "c": 12.93, "alpha": 82.2, "beta": 87.72, "gamma": 86.86}, "sites": [["Rb", "2i", 0.2247, 0.3336, 0.1461], ["Sb", "2i", 0.2798, 0.2352, 0.4627], ["Sb", "2i", 0.3072, 0.1939, 0.8244], ["P", "2i", 0.2338, 0.5332, 0.6397], ["S", "2i", 0.2086, 0.8882, 0.3444], ["S", "2i", 0.2409, 0.7887, 0.0292], ["O", "2i", 0.0035, 0.6983, 0.0701], ["O", "2i", 0.0126, 0.3503, 0.3633], ["O", "2i", 0.0652, 0.1066, 0.6824], ["O", "2i", 0.2123, 0.4244, 0.7474], ["O", "2i", 0.2298, 0.83, 0.4573], ["O", "2i", 0.2439, 0.954, 0.0646], ["O", "2i", 0.2493, 0.435, 0.5469], ["O", "2i", 0.266, 0.788, 0.9172], ["O", "2i", 0.3191, 0.0556, 0.317], ["O", "2i", 0.3577, 0.7637, 0.2849], ["O", "2i", 0.4685, 0.6783, 0.0795], ["O", "2i", 0.4745, 0.637, 0.6409]], "relaxed_in": "r²SCAN", "starting_structure": "a calculated one from the Materials Project"}, "values": {"band_gap_eV": 5.59, "gap_type": "indirect", "valence_top_at": "zone-boundary point k = (0, 0.5, 0)", "conduction_bottom_at": "zone-boundary point k = (0.5, 0, 0.5)", "least_direct_gap_eV": 5.65, "least_direct_gap_at": "near k = (0.45, 0.17, 0.57)", "band_gap_with_spin_orbit_eV": 5.52, "least_direct_gap_with_spin_orbit_eV": 5.58}, "ground_state": {"method": "r²SCAN", "program": "dft", "energy_above_hull_meV_per_atom": 0, "band_gap_eV": 4.72, "band_gap_with_spin_orbit_eV": 4.65, "magnetic_order": "none"}, "notes_on_the_results": {"on_the_method": {"known_error": "In our tests on crystals other than halides to which it gave 4 to 6 eV, HSE06 missed 14 measured band gaps by 0.4 eV on average, nearly always too narrow, and 28 edges of absorption by as much, either way."}}, "run_times": {"this_property": ["HSE06 single point with band energies, 2 runs (36 atoms): 47 s (8 k-points, bands at 3 k-points) and 84 s (12 k-points, bands at 8 k-points) on 16 vCPUs (AMD EPYC).", "HSE06+SOC single point with band energies (36 atoms, 8 k-points, bands at 3 k-points): 3.8 min on 32 vCPUs (AMD EPYC).", "Together these used 2.6 vCPU-hours."]}}